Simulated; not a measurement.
{"series": "Core levels after adsorption of HfCl4 on amorphous Al₂O₃", "what_changes": "how the surface is ended", "about": "These values are gathered from the members' own records, and the series may have further members that aren't given here. A pair of members is compared in the methods that have both. The methods disagree on it if two put it in opposite orders, each by more than any stated margin, and it's otherwise too close to tell if one is within that margin. Signs are counted likewise. A percentage is null where the mean size is within the margin. Agreement between methods doesn't show that they're right.", "quantities": [{"quantity": "Hf 4f7/2 binding energy from the clean face's vacuum level, in eV", "methods_and_checks": ["Plane-wave PAW DFT in VASP 6.6.1, as the difference of total energies with and without a core hole, corrected on a surface for the hole's periodic images. Each functional takes the same structure, which r²SCAN+rVV10 in our DFT code relaxed, mostly from a learned potential's proposal. Each element's binding energies are tied to one measured line, so the functionals' agreement on their size shows little, and it's their changes between members that test them. The runs have a frozen core, and on our test molecules r²SCAN's 2p shifts of Al, Si, P and S were on average 6 to 7% larger than all-electron PySCF's, by up to 0.6 eV, and some metals' were off by as large a share or more. A small shift whose initial- and final-state parts nearly cancel can be off by a larger one. A member with unlike atoms of an element gives the sort that its note names. Unless the quantity names an element, that atom can be of another element from one member to the next, as the one that binds comes first. Outside metals each face has its own zero, its vacuum level, so a change of binding energy between faces includes that of their potentials, and spectra wouldn't show it as it stands. Members can differ in their site and coverage, and their own records have the known errors."], "members": [{"member": "bare amorphous Al₂O₃", "note": "4f7/2 of Hf in HfCl4, bonded to 4 Cl, and to 2 O of the surface; its sort is unchecked against measurements", "r²SCAN": 23.25, "HSE06": 23.27, "PBEsol": 22.8}, {"member": "amorphous Al₂O₃ with 7.2 F per nm²", "note": "4f7/2 of Hf in HfCl4, bonded to 4 Cl, and to F and O of the surface; its own record has a doubt; its sort is unchecked against measurements", "r²SCAN": 23.32, "HSE06": 23.33, "PBEsol": 22.86}, {"member": "amorphous Al₂O₃ with 7.2 OH per nm²", "note": "4f7/2 of Hf in HfCl4, bonded to 4 Cl, and to 3 O of the surface; its sort is unchecked against measurements", "r²SCAN": 22.39, "HSE06": 22.4, "PBEsol": 21.94}], "agreement": {"margin": 0.1, "all methods": {"on_each_member's_sign": {"agree": 3, "disagree": 0}, "on_each_pair's_order": {"agree": 2, "disagree": 0, "too_close_to_tell": 1}}, "HSE06 against r²SCAN": {"on_each_member's_sign": {"agree": 3, "disagree": 0}, "on_each_pair's_order": {"agree": 2, "disagree": 0, "too_close_to_tell": 1}, "mean_difference": 0.0133, "mean_absolute_difference_as_percent_of_the_mean_size": 0.1, "mean_absolute_difference_in_changes_between_members_as_percent_of_their_mean_size": 1.1}, "PBEsol against r²SCAN": {"on_each_member's_sign": {"agree": 3, "disagree": 0}, "on_each_pair's_order": {"agree": 2, "disagree": 0, "too_close_to_tell": 1}, "mean_difference": -0.453, "mean_absolute_difference_as_percent_of_the_mean_size": 2.0, "mean_absolute_difference_in_changes_between_members_as_percent_of_their_mean_size": 1.1}}}, {"quantity": "shift from free HfCl4's Hf bonded to 4 Cl, in eV", "methods_and_checks": ["Plane-wave PAW DFT in VASP 6.6.1, as the difference of total energies with and without a core hole, corrected on a surface for the hole's periodic images. Each functional takes the same structure, which r²SCAN+rVV10 in our DFT code relaxed, mostly from a learned potential's proposal. Each element's binding energies are tied to one measured line, so the functionals' agreement on their size shows little, and it's their changes between members that test them. The runs have a frozen core, and on our test molecules r²SCAN's 2p shifts of Al, Si, P and S were on average 6 to 7% larger than all-electron PySCF's, by up to 0.6 eV, and some metals' were off by as large a share or more. A small shift whose initial- and final-state parts nearly cancel can be off by a larger one. A member with unlike atoms of an element gives the sort that its note names. Unless the quantity names an element, that atom can be of another element from one member to the next, as the one that binds comes first. Outside metals each face has its own zero, its vacuum level, so a change of binding energy between faces includes that of their potentials, and spectra wouldn't show it as it stands. Members can differ in their site and coverage, and their own records have the known errors."], "members": [{"member": "bare amorphous Al₂O₃", "note": "4f7/2 of Hf in HfCl4, bonded to 4 Cl, and to 2 O of the surface; counted from free HfCl4's Hf bonded to 4 Cl; its sort is unchecked against measurements", "r²SCAN": -1.02, "HSE06": -1.0, "PBEsol": -1.09}, {"member": "amorphous Al₂O₃ with 7.2 F per nm²", "note": "4f7/2 of Hf in HfCl4, bonded to 4 Cl, and to F and O of the surface; counted from free HfCl4's Hf bonded to 4 Cl; its own record has a doubt; its sort is unchecked against measurements", "r²SCAN": -0.95, "HSE06": -0.94, "PBEsol": -1.02}, {"member": "amorphous Al₂O₃ with 7.2 OH per nm²", "note": "4f7/2 of Hf in HfCl4, bonded to 4 Cl, and to 3 O of the surface; counted from free HfCl4's Hf bonded to 4 Cl; its sort is unchecked against measurements", "r²SCAN": -1.88, "HSE06": -1.87, "PBEsol": -1.95}], "agreement": {"margin": 0.1, "all methods": {"on_each_member's_sign": {"agree": 3, "disagree": 0}, "on_each_pair's_order": {"agree": 2, "disagree": 0, "too_close_to_tell": 1}}, "HSE06 against r²SCAN": {"on_each_member's_sign": {"agree": 3, "disagree": 0}, "on_each_pair's_order": {"agree": 2, "disagree": 0, "too_close_to_tell": 1}, "mean_difference": 0.0133, "mean_absolute_difference_as_percent_of_the_mean_size": 1.0, "mean_absolute_difference_in_changes_between_members_as_percent_of_their_mean_size": 1.1}, "PBEsol against r²SCAN": {"on_each_member's_sign": {"agree": 3, "disagree": 0}, "on_each_pair's_order": {"agree": 2, "disagree": 0, "too_close_to_tell": 1}, "mean_difference": -0.07, "mean_absolute_difference_as_percent_of_the_mean_size": 5.5, "mean_absolute_difference_in_changes_between_members_as_percent_of_their_mean_size": 0.0}}}, {"quantity": "Cl 2p3/2 binding energy from the clean face's vacuum level, in eV", "methods_and_checks": ["Plane-wave PAW DFT in VASP 6.6.1, as the difference of total energies with and without a core hole, corrected on a surface for the hole's periodic images. Each functional takes the same structure, which r²SCAN+rVV10 in our DFT code relaxed, mostly from a learned potential's proposal. Each element's binding energies are tied to one measured line, so the functionals' agreement on their size shows little, and it's their changes between members that test them. The runs have a frozen core, and on our test molecules r²SCAN's 2p shifts of Al, Si, P and S were on average 6 to 7% larger than all-electron PySCF's, by up to 0.6 eV, and some metals' were off by as large a share or more. A small shift whose initial- and final-state parts nearly cancel can be off by a larger one. A member with unlike atoms of an element gives the sort that its note names. Unless the quantity names an element, that atom can be of another element from one member to the next, as the one that binds comes first. Outside metals each face has its own zero, its vacuum level, so a change of binding energy between faces includes that of their potentials, and spectra wouldn't show it as it stands. Members can differ in their site and coverage, and their own records have the known errors."], "members": [{"member": "bare amorphous Al₂O₃", "note": "2p3/2 of Cl in HfCl4, bonded to Hf, and to Al of the surface; its sort is unchecked against measurements", "r²SCAN": 205.41, "HSE06": 205.42, "PBEsol": 205.38}, {"member": "amorphous Al₂O₃ with 7.2 F per nm²", "note": "2p3/2 of Cl in HfCl4, bonded to Hf; its own record has a doubt; its sort is unchecked against measurements", "r²SCAN": 204.59, "HSE06": 204.6, "PBEsol": 204.59}, {"member": "amorphous Al₂O₃ with 7.2 OH per nm²", "note": "2p3/2 of Cl in HfCl4, bonded to Hf, and to Al of the surface; its sort is unchecked against measurements", "r²SCAN": 203.75, "HSE06": 203.76, "PBEsol": 203.75}], "agreement": {"margin": 0.1, "all methods": {"on_each_member's_sign": {"agree": 3, "disagree": 0}, "on_each_pair's_order": {"agree": 3, "disagree": 0}}, "HSE06 against r²SCAN": {"on_each_member's_sign": {"agree": 3, "disagree": 0}, "on_each_pair's_order": {"agree": 3, "disagree": 0}, "mean_difference": 0.01, "mean_absolute_difference_as_percent_of_the_mean_size": 0.0, "mean_absolute_difference_in_changes_between_members_as_percent_of_their_mean_size": 0.0}, "PBEsol against r²SCAN": {"on_each_member's_sign": {"agree": 3, "disagree": 0}, "on_each_pair's_order": {"agree": 3, "disagree": 0}, "mean_difference": -0.01, "mean_absolute_difference_as_percent_of_the_mean_size": 0.0, "mean_absolute_difference_in_changes_between_members_as_percent_of_their_mean_size": 1.8}}}, {"quantity": "shift from free HfCl4's Cl bonded to Hf, in eV", "methods_and_checks": ["Plane-wave PAW DFT in VASP 6.6.1, as the difference of total energies with and without a core hole, corrected on a surface for the hole's periodic images. Each functional takes the same structure, which r²SCAN+rVV10 in our DFT code relaxed, mostly from a learned potential's proposal. Each element's binding energies are tied to one measured line, so the functionals' agreement on their size shows little, and it's their changes between members that test them. The runs have a frozen core, and on our test molecules r²SCAN's 2p shifts of Al, Si, P and S were on average 6 to 7% larger than all-electron PySCF's, by up to 0.6 eV, and some metals' were off by as large a share or more. A small shift whose initial- and final-state parts nearly cancel can be off by a larger one. A member with unlike atoms of an element gives the sort that its note names. Unless the quantity names an element, that atom can be of another element from one member to the next, as the one that binds comes first. Outside metals each face has its own zero, its vacuum level, so a change of binding energy between faces includes that of their potentials, and spectra wouldn't show it as it stands. Members can differ in their site and coverage, and their own records have the known errors."], "members": [{"member": "bare amorphous Al₂O₃", "note": "2p3/2 of Cl in HfCl4, bonded to Hf, and to Al of the surface; counted from free HfCl4's Cl bonded to Hf; its sort is unchecked against measurements", "r²SCAN": -0.72, "HSE06": -0.73, "PBEsol": -0.76}, {"member": "amorphous Al₂O₃ with 7.2 F per nm²", "note": "2p3/2 of Cl in HfCl4, bonded to Hf; counted from free HfCl4's Cl bonded to Hf; its own record has a doubt; its sort is unchecked against measurements", "r²SCAN": -1.54, "HSE06": -1.55, "PBEsol": -1.55}, {"member": "amorphous Al₂O₃ with 7.2 OH per nm²", "note": "2p3/2 of Cl in HfCl4, bonded to Hf, and to Al of the surface; counted from free HfCl4's Cl bonded to Hf; its sort is unchecked against measurements", "r²SCAN": -2.38, "HSE06": -2.39, "PBEsol": -2.39}], "agreement": {"margin": 0.1, "all methods": {"on_each_member's_sign": {"agree": 3, "disagree": 0}, "on_each_pair's_order": {"agree": 3, "disagree": 0}}, "HSE06 against r²SCAN": {"on_each_member's_sign": {"agree": 3, "disagree": 0}, "on_each_pair's_order": {"agree": 3, "disagree": 0}, "mean_difference": -0.01, "mean_absolute_difference_as_percent_of_the_mean_size": 0.6, "mean_absolute_difference_in_changes_between_members_as_percent_of_their_mean_size": 0.0}, "PBEsol against r²SCAN": {"on_each_member's_sign": {"agree": 3, "disagree": 0}, "on_each_pair's_order": {"agree": 3, "disagree": 0}, "mean_difference": -0.02, "mean_absolute_difference_as_percent_of_the_mean_size": 1.3, "mean_absolute_difference_in_changes_between_members_as_percent_of_their_mean_size": 1.8}}}, {"quantity": "shift from the substrate's own line, of a surface atom that the species has changed, in eV", "methods_and_checks": ["Plane-wave PAW DFT in VASP 6.6.1, as the difference of total energies with and without a core hole, corrected on a surface for the hole's periodic images. Each functional takes the same structure, which r²SCAN+rVV10 in our DFT code relaxed, mostly from a learned potential's proposal. Each element's binding energies are tied to one measured line, so the functionals' agreement on their size shows little, and it's their changes between members that test them. The runs have a frozen core, and on our test molecules r²SCAN's 2p shifts of Al, Si, P and S were on average 6 to 7% larger than all-electron PySCF's, by up to 0.6 eV, and some metals' were off by as large a share or more. A small shift whose initial- and final-state parts nearly cancel can be off by a larger one. A member with unlike atoms of an element gives the sort that its note names. Unless the quantity names an element, that atom can be of another element from one member to the next, as the one that binds comes first. Outside metals each face has its own zero, its vacuum level, so a change of binding energy between faces includes that of their potentials, and spectra wouldn't show it as it stands. Members can differ in their site and coverage, and their own records have the known errors."], "members": [{"member": "bare amorphous Al₂O₃", "note": "1s of surface O bonded to 2 Al, and to Hf of the species; its sort is unchecked against measurements", "r²SCAN": -0.1, "HSE06": -0.06, "PBEsol": -0.07}, {"member": "amorphous Al₂O₃ with 7.2 F per nm²", "note": "1s of surface O bonded to 2 Al, and to Hf of the species; its own record has a doubt; its sort is unchecked against measurements", "r²SCAN": -0.18, "HSE06": -0.19, "PBEsol": -0.23}, {"member": "amorphous Al₂O₃ with 7.2 OH per nm²", "note": "1s of surface O bonded to 3 Al, and to Hf of the species; its sort is unchecked against measurements", "r²SCAN": -0.06, "HSE06": -0.03, "PBEsol": 0.0}], "agreement": {"margin": 0.1, "all methods": {"on_each_member's_sign": {"agree": 1, "disagree": 0, "too_close_to_tell": 2}, "on_each_pair's_order": {"agree": 1, "disagree": 0, "too_close_to_tell": 2}}, "HSE06 against r²SCAN": {"on_each_member's_sign": {"agree": 1, "disagree": 0, "too_close_to_tell": 2}, "on_each_pair's_order": {"agree": 1, "disagree": 0, "too_close_to_tell": 2}, "mean_difference": 0.02, "mean_absolute_difference_as_percent_of_the_mean_size": 23.5, "mean_absolute_difference_in_changes_between_members_as_percent_of_their_mean_size": null}, "PBEsol against r²SCAN": {"on_each_member's_sign": {"agree": 1, "disagree": 0, "too_close_to_tell": 2}, "on_each_pair's_order": {"agree": 1, "disagree": 0, "too_close_to_tell": 2}, "mean_difference": 0.0133, "mean_absolute_difference_as_percent_of_the_mean_size": 41.2, "mean_absolute_difference_in_changes_between_members_as_percent_of_their_mean_size": null}}}]}